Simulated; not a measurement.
{"material": "amorphous Sb₃₄Ge₃₁Te₃₅", "family": "infrared chalcogenide glasses", "design": {"base": "Ge", "second": "Te", "second_percent": 35, "third": "Sb", "third_percent": 34, "fourth": null, "fourth_percent": 0}, "nominal_atomic_percent": {"Ge": 31.0, "Sb": 34.0, "Te": 35.0}, "method": "One cell of this glass, which learned potentials quenched from the melt and DFT then relaxed. One cell's values scatter about the glass's. The melts were cooled under a load, which was chosen to bring six trial glasses near their measured densities. So fast a quench leaves more disorder than a real glass has, and the composition may really crystallise or unmix. VASP then calculated the cells in r²SCAN+rVV10 at one k-point, without spin. A cell counts as relaxed if no force is over 0.15 eV/Å. A learned potential proposes how the ions follow a strain or a field, and directions in which it slides are pinned. That can leave one cell's modulus a fifth too high. The moduli are Voigt's averages, an upper bound. Neighbours are counted within 0.4 Å of the sum of their covalent radii but not across four-membered rings, and their means are over the atoms. The mean bond length averages each kind of bond's median. The formation energy is from the elements' crystals and molecules, whose runs had their own cutoff and k-meshes, with no correction. The electrons' responses are plain r²SCAN's. The spectrum is of independent electrons on a finer mesh, with the empty bands raised by HSE06's shift. Tauc's line is fitted where α is 100,000 to 400,000 per cm. The index is at 1550 nm, from that spectrum alone. The index leaves out the defects' absorption, below the Tauc gap or under 0.25 eV in r²SCAN. A nearly gapless cell's index can be a fifth from the others'.", "check_against_measurements": {"summary": "Against measurements on chalcogenide films and glasses, this method's mean error, and its root-mean-square error in a change, were: density 3% low and 4% (32 cases, and 1 with no value); Young's modulus 14% low and 20% (32 cases); index 7% high and 11% (18 cases); dielectric constant κ 4% high and 24% (8 cases, and 2 with no value); Tauc gap 22% low and 29% (27 cases). Over amorphous materials of all sorts, they were 1% high and 2% for 50 bond lengths, and 1% high and 13% for 53 coordination numbers. Between like materials the Tauc gap did no better than predicting no change. There were too few cases to judge dielectric constant κ. No formation energy or thermal conductivity was compared.", "properties": {"density": {"bar": "met", "least_change_taken_as_resolved": "10%"}, "Young's modulus": {"bar": "missed, with an error in a change of 20%, against a bar of 13% and 44% for predicting no change", "least_change_taken_as_resolved": "22%"}, "refractive index": {"bar": "missed, with an error in a change of 11%, against a bar of 3.5% and 22% for predicting no change", "least_change_taken_as_resolved": "13%"}, "mean bond length": {"bar": "missed, with an error in a change of 2.7% among films, against a bar of 2% and 22% for predicting no change", "least_change_taken_as_resolved": "4%"}, "mean coordination number": {"bar": "missed, with an error in a change of 13% (15% among films), against a bar of 10% and 69% for predicting no change", "least_change_taken_as_resolved": "17%"}}, "failed": {"Tauc gap, between like materials": "an error in a change of 29%, against a bar of 9% and 24% for predicting no change"}}, "atoms_in_the_cell": {"Ge": 31, "Sb": 34, "Te": 35}, "density_g_per_cm3": 5.855, "youngs_modulus_gpa": 36.523, "mean_coordination": 3.0, "mean_bond_length_angstrom": 2.741, "formation_energy_ev_per_atom": 0.075, "bulk_modulus_gpa": 25.894, "shear_modulus_gpa": 14.437, "failures": [], "structure_from_the_learned_potential": {"cubic_cell_side_angstrom": 14.5, "positions_angstrom": {"Ge": [[5.361, 11.237, 4.855], [13.992, 9.005, 4.04], [9.989, 7.813, 4.928], [10.951, 12.419, 0.425], [0.414, 7.997, 10.703], [8.908, 13.664, 14.131], [12.642, 3.965, 11.277], [2.725, 6.999, 14.279], [6.149, 5.942, 5.789], [10.651, 13.896, 6.562], [7.409, 9.417, 7.309], [7.867, 2.767, 7.045], [3.586, 7.133, 8.489], [1.655, 6.441, 12.139], [9.857, 0.742, 12.363], [8.544, 0.724, 1.513], [6.326, 9.227, 3.737], [3.023, 11.869, 9.95], [10.807, 9.947, 0.081], [7.564, 7.947, 5.396], [6.134, 11.106, 11.611], [6.196, 0.803, 12.497], [10.171, 5.366, 5.091], [3.024, 0.833, 10.075], [4.958, 8.207, 14.287], [8.677, 8.628, 0.389], [1.98, 11.674, 7.641], [13.993, 11.377, 8.237], [9.432, 1.903, 8.712], [7.52, 9.245, 12.725], [3.219, 3.786, 6.122]], "Sb": [[11.785, 2.944, 8.007], [8.829, 3.084, 4.572], [6.321, 4.649, 3.452], [0.265, 0.269, 5.366], [5.422, 12.958, 2.846], [2.571, 12.257, 13.873], [12.472, 4.798, 3.916], [12.962, 8.545, 13.725], [1.154, 2.701, 13.996], [11.297, 8.227, 11.385], [11.683, 6.364, 1.577], [11.575, 8.241, 7.077], [0.096, 11.325, 0.552], [10.324, 2.755, 1.509], [8.395, 4.276, 14.387], [7.576, 7.179, 11.015], [6.634, 4.799, 8.173], [7.745, 14.467, 3.984], [3.105, 10.149, 5.726], [3.292, 5.189, 10.398], [2.907, 14.184, 3.638], [1.814, 5.054, 2.929], [0.916, 4.634, 8.763], [9.232, 13.788, 8.838], [11.464, 8.885, 2.905], [11.39, 1.721, 5.392], [3.514, 6.503, 5.86], [4.458, 2.816, 8.275], [1.6, 11.458, 3.605], [9.398, 12.191, 4.845], [7.094, 11.96, 6.718], [14.228, 14.035, 1.589], [8.788, 6.359, 1.882], [13.102, 13.249, 13.527]], "Te": [[1.378, 8.587, 8.384], [3.905, 2.133, 12.237], [12.747, 10.631, 5.909], [6.433, 2.063, 0.612], [0.261, 2.407, 10.269], [11.785, 1.989, 13.67], [6.054, 0.942, 6.829], [9.925, 5.91, 12.168], [2.603, 14.156, 6.911], [2.812, 0.341, 0.817], [11.604, 13.422, 2.752], [5.797, 5.975, 12.874], [5.447, 8.998, 9.031], [9.736, 10.648, 12.121], [0.655, 3.043, 5.993], [13.123, 6.323, 9.721], [5.117, 13.445, 9.857], [4.995, 7.306, 2.457], [13.149, 13.932, 7.668], [6.351, 12.761, 13.819], [11.406, 14.007, 10.656], [3.301, 4.467, 0.506], [0.89, 7.424, 1.623], [4.206, 2.782, 3.897], [7.833, 10.494, 2.065], [3.535, 10.652, 1.677], [1.247, 13.427, 11.11], [14.123, 5.127, 13.231], [14.003, 6.63, 5.41], [13.945, 10.24, 11.591], [8.489, 2.638, 11.058], [9.557, 9.448, 8.751], [3.606, 10.016, 11.881], [0.003, 2.97, 2.112], [10.235, 5.346, 7.718]]}}, "structure_relaxed_by_dft": {"cubic_cell_side_angstrom": 14.548, "positions_angstrom": {"Ge": [[5.426, 11.298, 4.852], [13.958, 9.084, 3.916], [9.967, 7.788, 4.935], [11.027, 12.519, 0.428], [0.461, 8.099, 10.718], [8.934, 13.775, 14.188], [12.412, 4.278, 11.47], [2.789, 7.071, 14.317], [6.097, 5.949, 5.691], [10.733, 13.836, 6.738], [7.455, 9.412, 7.343], [7.869, 2.825, 7.078], [3.701, 7.065, 8.489], [1.658, 6.52, 12.179], [9.89, 0.901, 12.489], [8.535, 0.667, 1.634], [6.395, 9.336, 3.653], [2.886, 11.851, 10.005], [10.827, 10.05, 0.013], [7.537, 7.987, 5.366], [6.106, 11.04, 11.488], [6.229, 0.306, 11.582], [10.103, 5.329, 5.063], [2.766, 1.008, 10.161], [5.053, 8.255, 14.32], [8.74, 8.654, 0.295], [1.984, 11.669, 7.623], [14.091, 11.182, 8.189], [9.44, 1.937, 8.766], [7.565, 9.214, 12.654], [3.214, 3.693, 6.097]], "Sb": [[11.879, 2.87, 8.151], [8.633, 3.136, 4.513], [6.326, 4.54, 3.439], [14.293, 0.407, 5.36], [5.398, 13.195, 2.989], [2.722, 12.503, 13.931], [12.383, 4.72, 3.845], [13.025, 8.617, 13.852], [1.362, 2.656, 13.976], [11.454, 8.37, 11.439], [11.652, 6.398, 1.571], [11.682, 8.169, 7.012], [0.176, 11.493, 0.386], [10.387, 2.626, 1.757], [8.498, 4.139, 0.081], [7.685, 7.089, 10.966], [6.581, 4.883, 8.109], [7.805, 14.467, 4.159], [3.167, 10.169, 5.727], [3.275, 5.231, 10.476], [2.901, 14.23, 4.109], [1.747, 4.984, 2.89], [0.947, 4.673, 8.791], [9.244, 13.852, 9.011], [11.393, 8.916, 2.886], [11.517, 1.639, 5.549], [3.45, 6.427, 5.793], [4.442, 2.882, 8.345], [1.56, 11.562, 3.737], [9.386, 12.135, 4.997], [7.059, 11.986, 6.835], [14.35, 14.078, 1.831], [8.734, 6.415, 1.905], [13.207, 13.591, 13.708]], "Te": [[1.475, 8.498, 8.363], [4.242, 2.005, 12.189], [12.787, 10.647, 5.861], [6.516, 2.168, 0.815], [0.334, 2.403, 10.289], [11.791, 2.205, 13.785], [6.076, 0.936, 7.044], [10.16, 6.012, 12.328], [2.568, 14.186, 6.973], [2.634, 0.403, 0.906], [11.604, 13.295, 2.845], [5.917, 5.997, 12.95], [5.599, 8.914, 9.166], [9.785, 10.727, 12.06], [0.611, 3.056, 5.924], [13.257, 6.37, 9.724], [5.091, 13.235, 9.699], [5.032, 7.46, 2.407], [13.244, 13.743, 7.819], [6.355, 12.972, 13.635], [11.451, 14.224, 10.777], [3.395, 4.494, 0.5], [0.986, 7.445, 1.687], [4.229, 2.615, 3.92], [7.878, 10.59, 1.925], [3.442, 10.826, 1.72], [1.164, 13.513, 11.159], [14.189, 5.218, 13.299], [14.058, 6.653, 5.155], [14.098, 10.362, 11.725], [8.594, 2.796, 11.126], [9.652, 9.282, 8.726], [3.566, 10.075, 11.916], [14.484, 2.981, 1.915], [10.326, 5.269, 7.708]]}}, "run_times": ["melt and quench on a learned NEP in LAMMPS, and an anneal on PET-MAD-S 1.6, 6 runs (100 atoms): 921 to 1,189 s each on 4 vCPUs (AMD EPYC, Intel Xeon).", "r²SCAN+rVV10 relaxation in VASP, 6 runs (100 atoms): 554 to 1,328 s each on 16 vCPUs (AMD EPYC).", "r²SCAN response to a field in VASP, with no result, 3 runs: 68 to 131 s each on 16 vCPUs (AMD EPYC).", "r²SCAN+rVV10 elastic constants in VASP, 6 runs (100 atoms): 734 to 1,619 s each on 16 vCPUs (AMD EPYC, Intel Xeon).", "HSE06 levels in VASP, 4 runs (100 atoms): 145 to 278 s each on 16 vCPUs (AMD EPYC, Intel Xeon).", "r²SCAN optical spectrum in VASP, 4 runs (100 atoms): 403 to 649 s each on 16 vCPUs (AMD EPYC).", "r²SCAN response to a field in VASP (100 atoms): 5,338 s on 16 vCPUs (AMD EPYC)."]}